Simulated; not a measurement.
{"formula": "LaTaO4", "space_group": "P2_1/c", "property": "Raman spectrum", "method": {"name": "harmonic modes at Γ, from force constants, Born charges and Raman tensors by perturbation theory in r²SCAN, with Placzek's formula for a powder's areas at 532 nm and 300 K, off resonance", "program": "The DFT code, with our own scripts for the modes, their symmetries and their areas", "known_error": "In our tests on 40 insulators, half of 110 measured Raman lines were met within 1.4%, and nine in ten within 7%; the line of largest area was the one that is measured strongest in 8 of 10 crystals (whose spectra we took from memory), and no efficiency was set against a measured one."}, "notes": ["Strongest means of largest area. Widths aren't calculated, and a narrow line may stand taller.", "Only a few kinds of bond are examined in naming a mode's motion, so it may also stretch others.", "The values leave out spin–orbit coupling.", "The remaining notes are on the crystal's structure and ground state.", "In a wide-gap oxide of Ti, V, Nb, Ta, Mo or W, the gap in r²SCAN is typically 0 to 15% below the measured edge of absorption, by our tests."], "structure": {"cell": {"a": 7.67, "b": 5.576, "c": 7.822, "beta": 101.4}, "sites": [["La", "4e", 0.1552, 0.2275, 0.4027], ["Ta", "4e", 0.3329, 0.7344, 0.197], ["O", "4e", 0.1183, 0.5171, 0.1686], ["O", "4e", 0.1649, -0.01, 0.1368], ["O", "4e", 0.332, 0.6662, 0.9479], ["O", "4e", 0.4474, 0.083, 0.7894]], "relaxed_in": "r²SCAN", "starting_structure": "a measured one from the Crystallography Open Database"}, "values": {"lines_allowed_by_symmetry": 36, "strongest_line_cm-1": 726, "strongest_line_percent_of_area": 18, "strongest_line_efficiency_1e-9_per_cm_per_sr": 190, "total_efficiency_1e-9_per_cm_per_sr": 1000, "lines": [{"frequency_cm-1": 31, "symmetry": "Ag", "area_percent_of_strongest": null, "kinetic_energy_and_motion": "Ta 94%"}, {"frequency_cm-1": 55, "symmetry": "Bg", "area_percent_of_strongest": 3, "kinetic_energy_and_motion": "La 66%, Ta 29%"}, {"frequency_cm-1": 94, "symmetry": "Bg", "area_percent_of_strongest": 25, "kinetic_energy_and_motion": "Ta 50%, La 26%, O 24%"}, {"frequency_cm-1": 94, "symmetry": "Ag", "area_percent_of_strongest": 10, "kinetic_energy_and_motion": "La 85%"}, {"frequency_cm-1": 114, "symmetry": "Ag", "area_percent_of_strongest": 11, "kinetic_energy_and_motion": "La 69%, Ta 24%"}, {"frequency_cm-1": 115, "symmetry": "Bg", "area_percent_of_strongest": 7, "kinetic_energy_and_motion": "La 64%, Ta 31%"}, {"frequency_cm-1": 123, "symmetry": "Ag", "area_percent_of_strongest": 20, "kinetic_energy_and_motion": "La 92%"}, {"frequency_cm-1": 124, "symmetry": "Ag", "area_percent_of_strongest": 3, "kinetic_energy_and_motion": "Ta 63%, La 19%, O 18%"}, {"frequency_cm-1": 151, "symmetry": "Ag", "area_percent_of_strongest": 5, "kinetic_energy_and_motion": "Ta 56%, O 31%"}, {"frequency_cm-1": 153, "symmetry": "Bg", "area_percent_of_strongest": 2, "kinetic_energy_and_motion": "O 60%, La 24%, Ta 16%"}, {"frequency_cm-1": 175, "symmetry": "Bg", "area_percent_of_strongest": 2, "kinetic_energy_and_motion": "La 54%, O 38%"}, {"frequency_cm-1": 189, "symmetry": "Ag", "area_percent_of_strongest": 29, "kinetic_energy_and_motion": "O 89%"}, {"frequency_cm-1": 194, "symmetry": "Bg", "area_percent_of_strongest": "<1", "kinetic_energy_and_motion": "Ta 58%, O 30%"}, {"frequency_cm-1": 221, "symmetry": "Bg", "area_percent_of_strongest": 1, "kinetic_energy_and_motion": "Ta 39%, O 36%, La 26%"}, {"frequency_cm-1": 253, "symmetry": "Ag", "area_percent_of_strongest": 24, "kinetic_energy_and_motion": "O 91%"}, {"frequency_cm-1": 270, "symmetry": "Ag", "area_percent_of_strongest": 23, "kinetic_energy_and_motion": "O 90%"}, {"frequency_cm-1": 270, "symmetry": "Bg", "area_percent_of_strongest": 5, "kinetic_energy_and_motion": "O 76%"}, {"frequency_cm-1": 309, "symmetry": "Ag", "area_percent_of_strongest": 7, "kinetic_energy_and_motion": "O 99%"}, {"frequency_cm-1": 320, "symmetry": "Bg", "area_percent_of_strongest": 4, "kinetic_energy_and_motion": "O 77%, Ta 18%"}, {"frequency_cm-1": 338, "symmetry": "Ag", "area_percent_of_strongest": 16, "kinetic_energy_and_motion": "O 80%, Ta 16%"}, {"frequency_cm-1": 354, "symmetry": "Ag", "area_percent_of_strongest": 38, "kinetic_energy_and_motion": "O 96%"}, {"frequency_cm-1": 361, "symmetry": "Bg", "area_percent_of_strongest": 2, "kinetic_energy_and_motion": "O 85%"}, {"frequency_cm-1": 375, "symmetry": "Bg", "area_percent_of_strongest": 46, "kinetic_energy_and_motion": "O 89%"}, {"frequency_cm-1": 399, "symmetry": "Bg", "area_percent_of_strongest": 18, "kinetic_energy_and_motion": "O 94%"}, {"frequency_cm-1": 423, "symmetry": "Ag", "area_percent_of_strongest": 18, "kinetic_energy_and_motion": "O 99%"}, {"frequency_cm-1": 433, "symmetry": "Bg", "area_percent_of_strongest": 3, "kinetic_energy_and_motion": "O 93%"}, {"frequency_cm-1": 445, "symmetry": "Ag", "area_percent_of_strongest": 26, "kinetic_energy_and_motion": "O 95%"}, {"frequency_cm-1": 486, "symmetry": "Bg", "area_percent_of_strongest": 25, "kinetic_energy_and_motion": "O 97%; stretches Ta–O"}, {"frequency_cm-1": 503, "symmetry": "Ag", "area_percent_of_strongest": 13, "kinetic_energy_and_motion": "O 99%; stretches Ta–O"}, {"frequency_cm-1": 538, "symmetry": "Bg", "area_percent_of_strongest": 3, "kinetic_energy_and_motion": "O 96%"}, {"frequency_cm-1": 552, "symmetry": "Ag", "area_percent_of_strongest": 4, "kinetic_energy_and_motion": "O 100%; stretches Ta–O"}, {"frequency_cm-1": 604, "symmetry": "Bg", "area_percent_of_strongest": 23, "kinetic_energy_and_motion": "O 98%; stretches Ta–O"}, {"frequency_cm-1": 615, "symmetry": "Bg", "area_percent_of_strongest": 7, "kinetic_energy_and_motion": "O 98%; stretches Ta–O"}, {"frequency_cm-1": 617, "symmetry": "Ag", "area_percent_of_strongest": 37, "kinetic_energy_and_motion": "O 99%; stretches Ta–O"}, {"frequency_cm-1": 726, "symmetry": "Ag", "area_percent_of_strongest": 100, "kinetic_energy_and_motion": "O 96%; stretches Ta–O"}, {"frequency_cm-1": 866, "symmetry": "Bg", "area_percent_of_strongest": "<1", "kinetic_energy_and_motion": "O 100%; stretches Ta–O"}], "optical_modes_by_where_symmetry_allows_them": {"Raman": "18Ag + 18Bg", "infrared": "17Au + 16Bu"}, "mean_electronic_permittivity": 4.72}, "measured": ["Measured: electronic permittivity 4.63 (monoclinic P21/c, ceramic, 300 K, infrared reflectivity fit)."], "ground_state": {"method": "r²SCAN", "program": "dft", "energy_above_hull_meV_per_atom": 0, "magnetic_order": "none"}, "notes_on_the_results": {"notes": ["Its lines under 50 cm⁻¹ aren't counted among the strongest, in the shares or in the efficiencies. They lie close to the laser's own line, and their areas go nearly as the inverse square of an unsure frequency. As calculated, and in percent of the strongest line above 50 cm⁻¹, the area is 189 at 31 cm⁻¹.", "In the vibration at 726 cm⁻¹, with the largest move of an atom taken as 0.1 Å, the first-order changes of length include 0.00 to +0.11 Å for Ta–O (1.92 to 2.04 Å long, and changing most at 1.92) and −0.06 to −0.01 Å for La–O (2.37 to 2.82 Å long, and changing most at 2.41).", "A separate calculation of its harmonic spectrum, by frozen waves, found no imaginary mode at its own wavevectors."]}, "run_times": {"this_property": ["r²SCAN DFPT Γ-point phonons, permittivity and Born charges with their ground state (24 atoms, 32 k-points, further k-points of its own for the field's response): 7.3 min on 4 vCPUs (Intel Xeon Platinum 8488C).", "r²SCAN DFPT Γ-point phonons with their ground state (24 atoms, 120 k-points): 90 s on 16 vCPUs (AMD EPYC).", "r²SCAN DFPT Raman tensors and χ⁽²⁾ with their ground state (24 atoms, 12 k-points, 80-point k-mesh for the density and further k-points of its own for the field's response): 2.1 min on 16 vCPUs (AMD EPYC).", "Together these used 87 vCPU-minutes."]}}